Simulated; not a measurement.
{"property": "capture of carriers at a defect's level", "host": "silicon", "formula": "Si", "space_group": "Fd-3m", "defect": "Au on a site of Si next to Ge on a site of Si", "symbol": "Au_Si–Ge_Si", "level": "(+1/0)", "series": ["Capture at the levels of Au_Si–Ge_Si in silicon", "Capture at the (+1/0) level of Au_Si in silicon, alone and with a neighbouring defect", "Capture at the (+1/0) level of Ge_Si in silicon, alone and with a neighbouring defect"], "method": "Every value is calculated by DFT, and not measured, in our plane-wave PAW DFT code. Each is under its method's name: the screened hybrid HSE06; DD-r²SCAN, which is r²SCAN with a share of 1/ε∞ = 0.089 of unscreened exact exchange; the middle-range hybrid HISS; or plain r²SCAN, whose gap is too narrow. The cell has 216 sites, on r²SCAN's lattice, with a shifted 2×2×2 k-mesh and smooth cutoffs centred on 330 eV (HSE06 and HISS) and 420 eV (DD-r²SCAN and r²SCAN). Each charge's start came from a search of many sites, shapes and spins in r²SCAN and HSE06, on an earlier build. HSE06 relaxed those starts. To find two states that a downhill path joins, one charge's structure is then given the other charge and relaxed. Each method relaxed both states at those spins, and followed each along the line through the minima, with closed shells kept unpolarised. Lower electronic states were searched for at both minima's structures, and not at the other points. The points take a looser SCF tolerance than the default, which moved a test's energy by under 0.2 meV. Where the carrier leaves its orbital on the defect, the difference of the two curves is extended as a straight line. Levels have Kumagai and Oba's correction (Phys. Rev. B 89, 195205), and count from that method's own band edges. Cross-sections follow Alkauskas, Yan and Van de Walle (Phys. Rev. B 90, 075202), on each method's anharmonic curves. All take HSE06's electron–phonon coupling with the bands within 26 meV of the edge, uncorrected for the cell's charge, and a point charge's Sommerfeld factor at HSE06's harmonic mean mass. That analysis is by our own code. There is no spin–orbit coupling, dispersion term, vibrational entropy or narrowing of the gap by vibrations.", "lab_check": {"result": "This kind missed most of the marks that were set before it was compared with measurements. Only its levels passed. The figures are HSE06's, mostly for Si, Ge and GaN, and no gate oxide or silicon nitride was checked.", "levels": "Passed in HSE06 and DD-r²SCAN, and missed in the other two. 55 of 57 were found, and missed by 0.13 eV on average (10% of the gap), and by up to 0.67. DD-r²SCAN's missed by 0.13, HISS's by 0.18 and r²SCAN's by 0.28. Differences within a host missed by 0.14 eV, which is 90% of their mean size, though those over 0.2 eV had the right sign in 93% of pairs. The only three in oxides (Ga₂O₃ and ZnO) were all about 0.4 eV too shallow (34 to 71% of their depth). HSE06's gaps of GaN and AlN are 8% too narrow, and the other hybrids' 5 to 16% too wide. Oxides' gaps may be further off.", "relaxation_energies": "Missed. 20 were too large by 0.17 eV on average (53% of the measured mean), as an offset and not a factor, and the other hybrids' were larger still. In GaN about 0.07 eV of that comes from how the measured ones are defined. Changes within a host were good to 28%, and those over 0.1 eV had the right sign in 96% of pairs. Ten phonon energies were 37% too low, largely as they leave out the ions beyond the cell.", "light": "Missed. All 16 energies were too low, by 0.45 eV on average (17%; DD-r²SCAN's missed by 12% and HISS's by 11%) and by up to 1.3 in ZnO, though changes over 0.2 eV within a host all had the right sign. Ten widths in GaN were within 11% on average, but their order was unreliable.", "cross_sections": "Missed badly. 30 of 44 got a value. The 16 that release under three times their relaxation energy were off by a median factor of 10, and by up to 10⁵. The other 14 were off by a median factor of about 6,000, and by up to 10¹⁰ or more, nearly all too low, as were all 7 at attractive centres.", "barriers": "Missed. The cross-sections' own had a value for only 11, which missed by 0.02 eV on average, or as much as their size. Of the 16 classical barriers on the curves, 8 were under 0.1 eV, and the rest were 0.12 to 2.3 eV. So a high barrier or a small cross-section here doesn't show that the real capture is slow."}, "known_error": "A random sample, of 69 levels of 25 defects, was repeated in HSE06 in a cell about twice as large, at one k-point. In gaps over 2 eV the levels moved by 0.3% of the gap on average, the relaxation energies by 1.5% of their mean and the barriers by 5% of theirs. In narrower gaps those were 1.3%, 7% and 27%, the last mostly in a few cases. Cross-sections typically moved under twofold, but at worst by over 10⁵ (in Ge). By the later, fuller set of those repeats, about one in nine distances between the minima, and one in seven Huang–Rhys factors, moved by 10% or more. Searching 26 crossings in all coordinates changed their barriers by about 20% of their mean, and lowered 5 by over 0.1 eV. In a small cell, VASP's HSE06 repeated 172 sums of the two relaxation energies to 0.3% of their mean in the wider gaps, and to 0.5% in the narrower. In one more it ended in another electronic state, and was 55% higher. A barrier that rests on an extended curve is rough. Searching 61 defects again, with three times the random moves, found a lower state at 7 of their 183 stable charges (4%).", "definitions": "Q is the mass-weighted distance along the straight line from the higher charge's minimum (x = 0) to the lower's (x = 1). A charge's relaxation energy is its energy at the other's structure above its own minimum. Its phonon energy is from the cell's curvature along Q about that minimum, and its Huang–Rhys factor counts the phonons in its relaxation. A barrier on the curves is the least classical energy at which the two states meet, with the carrier at its band's edge. Tunnelling or a crossing off the line can make a real activation energy far lower, and a repulsive centre's field adds to it. Marcus's is (released − λ)²/4λ, for the mean relaxation energy λ, where the two are within twofold. A capture is inverted if it releases more than the final charge's relaxation energy. Light's energies are vertical ones, between the level and that band's edge. They're given where they lie in the gap and both charges keep the carrier on the defect, and don't show that it glows. A width is at half height, for a Gaussian. It takes one vibration along the line for all those in the cell, and so is narrower than they would give wherever soft and stiff ones both take part. A cross-section is for direct capture by many phonons alone, into one final structure, and is the coefficient over √(3kT/m), with the density-of-states mass. It leaves out capture through excited or hydrogen-like states, other vibrations, Auger capture and light, so a real one can be far larger. The carrier is taken to be in its band, though many oxides trap holes by themselves. A host's atom between the sites, with an empty site beside it, has sometimes just swung aside by about 1 Å, with its bonds whole. A small v is a vacancy.", "notes_with_values_in_HSE06_unless_they_name_another_method": ["Some of these results are doubtful; see the notes after them."], "band_gap_eV": {"HSE06": 1.14, "DD-r²SCAN": 1.15, "HISS": 1.42, "r²SCAN": 0.77}, "level_above_valence_band_eV": {"HSE06": 0.25, "DD-r²SCAN": 0.22, "HISS": 0.31, "r²SCAN": 0.12}, "distance_between_the_minima_u½Å": {"HSE06": 1.44, "DD-r²SCAN": 1.34, "HISS": 1.52, "r²SCAN": 1.13}, "longest_move_of_an_atom_Å": {"HSE06": 0.06, "DD-r²SCAN": 0.06, "HISS": 0.07, "r²SCAN": 0.06}, "states": [{"charge": 1, "net_spin_μB": 2, "structure_in_HSE06": "One Ge lies on a 4-fold site of Si, with 3 Si at 2.39 Å and 1 Au at 2.59 Å. One Au lies on a 4-fold site of Si, with 3 Si at 2.43 Å and 1 Ge at 2.59 Å. Those two atoms are 2.59 Å apart.", "relaxation_energy_eV": {"HSE06": 0.1, "DD-r²SCAN": 0.08, "HISS": 0.12, "r²SCAN": 0.04}, "phonon_energy_meV": {"HSE06": 20, "DD-r²SCAN": 20, "HISS": 20, "r²SCAN": 18}, "Huang_Rhys_factor": {"HSE06": 5.0, "DD-r²SCAN": 4.0, "HISS": 5.7, "r²SCAN": 2.1}}, {"charge": 0, "net_spin_μB": 3, "structure_in_HSE06": "One Ge lies on a 4-fold site of Si, with 3 Si at 2.38 Å and 1 Au at 2.52 Å. One Au lies on a 4-fold site of Si, with 3 Si at 2.42 Å and 1 Ge at 2.52 Å. Those two atoms are 2.52 Å apart.", "relaxation_energy_eV": {"HSE06": 0.1, "DD-r²SCAN": 0.09, "HISS": 0.11, "r²SCAN": 0.06}, "phonon_energy_meV": {"HSE06": 20, "DD-r²SCAN": 20, "HISS": 21, "r²SCAN": 20}, "Huang_Rhys_factor": {"HSE06": 4.9, "DD-r²SCAN": 4.3, "HISS": 5.6, "r²SCAN": 3.0}}], "electron_capture": {"reaction": "Au_Si–Ge_Si(+1) + e⁻ → Au_Si–Ge_Si(0)", "centre": "attractive", "energy_released_eV": {"HSE06": 0.89, "DD-r²SCAN": 0.93, "HISS": 1.11, "r²SCAN": 0.66}, "barrier_rests_on_an_extended_curve_in": "r²SCAN", "barrier_on_the_curves_eV": {"HSE06": "over 2.5", "DD-r²SCAN": "over 2.5", "HISS": "over 2.5", "r²SCAN": 1.25}, "Marcus's_barrier_eV": {"HSE06": 1.61, "DD-r²SCAN": 2.12, "HISS": 2.14, "r²SCAN": 1.89}, "emitted_light_eV": {"HSE06": 0.79, "DD-r²SCAN": 0.84, "HISS": 0.99, "r²SCAN": 0.6}, "its_width_at_0_K_eV": {"HSE06": 0.1, "DD-r²SCAN": 0.1, "HISS": 0.11, "r²SCAN": 0.09}, "absorbed_light_that_frees_the_carrier_eV": {"HSE06": 0.99, "DD-r²SCAN": 1.01, "HISS": 1.22, "r²SCAN": 0.7}, "doubts_on_the_cross_section": "In HSE06 the capture releases over three times its relaxation energy, where one vibration gives far too little, and other routes usually take over. An attractive centre often captures much faster through its hydrogen-like states.", "direct_multiphonon_cross_section_at_300_K_cm²": {"HSE06": "under 1e-24", "DD-r²SCAN": "under 1e-24", "HISS": "under 1e-24", "r²SCAN": "under 1e-24"}, "in_HSE06": {"coupling_eV_per_u½Å": 0.0045, "coupling_taken_at": "Au_Si–Ge_Si(0)", "Sommerfeld_factor_at_300_K": 7.4}}, "hole_capture": {"reaction": "Au_Si–Ge_Si(0) + h⁺ → Au_Si–Ge_Si(+1)", "centre": "neutral", "energy_released_eV": {"HSE06": 0.25, "DD-r²SCAN": 0.22, "HISS": 0.31, "r²SCAN": 0.12}, "barrier_rests_on_an_extended_curve_in": "HSE06, DD-r²SCAN, HISS and r²SCAN", "barrier_on_the_curves_eV": {"HSE06": 0.06, "DD-r²SCAN": 0.05, "HISS": 0.09, "r²SCAN": 0.1}, "Marcus's_barrier_eV": {"HSE06": 0.06, "DD-r²SCAN": 0.05, "HISS": 0.09, "r²SCAN": 0.02}, "emitted_light_eV": {"HSE06": 0.15, "DD-r²SCAN": 0.14, "HISS": 0.2, "r²SCAN": 0.08}, "its_width_at_0_K_eV": {"HSE06": 0.1, "HISS": 0.11, "r²SCAN": 0.04}, "absorbed_light_that_frees_the_carrier_eV": {"HSE06": 0.35, "DD-r²SCAN": 0.31, "HISS": 0.43, "r²SCAN": 0.18}, "direct_multiphonon_cross_section_at_300_K_cm²": {"HSE06": 4.9e-15, "DD-r²SCAN": 5.6e-15, "HISS": 2.2e-15, "r²SCAN": 4.9e-15}, "its_range_among_the_hybrids_in_decades": 0.4, "in_HSE06": {"coupling_eV_per_u½Å": 0.021, "coupling_taken_at": "Au_Si–Ge_Si(+1)", "Sommerfeld_factor_at_300_K": 1.0, "coefficient_at_300_K_cm³_per_s": 7.6e-08, "cross_section_cm²": {"150 K": 2.6e-15, "450 K": 6.3e-15}, "its_activation_energy_near_300_K_eV": 0.02}}, "agreement_between_methods": {"the_level_lies": {"in the gap's lower half": "HSE06, DD-r²SCAN, HISS and r²SCAN"}, "the_lower_barrier_on_the_curves_is": {"the hole's": "HSE06, DD-r²SCAN, HISS and r²SCAN"}, "the_electron's_capture_is": {"inverted": "HSE06, DD-r²SCAN, HISS and r²SCAN"}, "the_hole's_capture_is": {"inverted": "HSE06, DD-r²SCAN, HISS and r²SCAN"}, "range_of_λ_among_the_hybrids_as_percent_of_its_mean": 31}, "atoms_in_HSE06": {"orbital_that_takes_the_carrier": "By Löwdin's projections at x = 0.5 and one k-point, which can make like atoms differ, it has 34% on Ge1 (mostly p) and 10% on Au1 (mostly d), and 11% on the half of the atoms that is furthest from the defect.", "bonds_and_near_distances_that_change_most_Å_from_+1_to_0": ["Ge1–Au1 2.588 → 2.523", "Si3–Si11 2.380 → 2.354", "Si2–Si10 2.380 → 2.354", "Si1–Si9 2.379 → 2.354", "Si7–Si5 2.367 → 2.342", "Si8–Si4 2.367 → 2.342"], "columns": "atom | place at x = 0, in Å from the defect's middle | move to x = 1, in Å | moments at x = 0 and 1, in μB", "nearest_atoms": ["Ge1 | 0.75 0.75 0.75 | 0.00 0.00 0.00 | 0.03 0.27", "Au1 | -0.75 -0.75 -0.75 | 0.04 0.04 0.04 | 0.39 0.58", "Si1 | -0.74 2.07 2.07 | 0.05 0.01 0.01 | 0.01 0.05", "Si2 | 2.07 -0.74 2.07 | 0.01 0.05 0.01 | 0.01 0.05", "Si3 | 2.07 2.07 -0.74 | 0.02 0.02 0.04 | 0.01 0.05", "Si4 | -2.07 0.80 -2.07 | -0.01 -0.06 -0.01 | 0.22 0.26", "Si5 | -2.07 -2.07 0.80 | -0.01 -0.01 -0.06 | 0.22 0.26", "Si6 | 0.80 -2.07 -2.07 | -0.06 -0.01 -0.01 | 0.22 0.26", "Si7 | -3.38 -3.38 -0.67 | -0.02 -0.02 0.00 | 0.02 0.04", "Si8 | -3.38 -0.67 -3.38 | -0.02 0.00 -0.02 | 0.02 0.04", "Si9 | 0.69 3.41 3.41 | 0.00 0.02 0.02 | 0.00 0.03", "Si10 | 3.41 0.69 3.41 | 0.02 0.00 0.02 | 0.00 0.03", "Si11 | 3.41 3.41 0.69 | 0.02 0.02 0.00 | 0.00 0.03"]}, "curves_in_HSE06": {"columns": "x | Q in u½Å | the cell's energy in eV above its own minimum, of Au_Si–Ge_Si(+1) | of Au_Si–Ge_Si(0). Brackets mark a point that the curve leaves out, as one charge's electrons are changing their state there or before it, and a dash one that wasn't obtained.", "points": ["-5.33 | -7.70 | 2.584 | 3.451", "-3.86 | -5.57 | 1.390 | 2.111", "-2.50 | -3.61 | 0.594 | 1.133", "-1.21 | -1.74 | 0.139 | 0.463", "0.00 | 0.00 | 0.000 | 0.098", "0.25 | 0.36 | 0.006 | 0.055", "0.50 | 0.72 | 0.025 | 0.025", "0.75 | 1.08 | 0.055 | 0.006", "1.00 | 1.44 | 0.098 | 0.000", "2.19 | 3.16 | (0.254) | 0.144", "3.42 | 4.93 | – | 0.607", "4.65 | 6.71 | – | 1.403", "5.94 | 8.58 | – | 2.522"]}, "host_crystal": {"primitive_cell_Å": ["0.0000 2.7221 -2.7221", "-2.7221 -2.7221 0.0000", "0.0000 2.7221 2.7221"], "supercell_matrix": [[-3, -6, -3], [-3, 0, 3], [-3, 0, -3]], "nearest_image_Å": 16.3, "means_over_directions_in_HSE06": {"optical_permittivity": 11.22, "static_permittivity": 11.2}, "masses_of_one_band_and_valley_in_HSE06": {"electron": {"density_of_states": 0.32, "harmonic_mean": 0.26}, "hole": {"density_of_states": 0.57, "harmonic_mean": 0.22}}}, "notes_on_the_results": {"notes_with_values_in_HSE06_unless_they_name_another_method": ["Au_Si–Ge_Si(+1) has parallel spins that are shared among several atoms, which a hybrid's single determinant may favour too much.", "In the search for starts Au_Si–Ge_Si(+1) had another spin within 0.1 eV, so its spin is undecided.", "Au_Si–Ge_Si(0) has parallel spins that are shared among several atoms, which a hybrid's single determinant may favour too much.", "In the search for starts Au_Si–Ge_Si(0) had another spin within 0.1 eV, so its spin is undecided.", "In DD-r²SCAN the carrier changes its orbital on the defect between the minima. The curves keep to one orbital, so barriers beyond that change are less sure."]}, "run_times": ["HSE06 relaxation and search for lower electronic states in our DFT code, 3 runs (216 atoms): 32 to 140 s each on one H100.", "HSE06 in our DFT code: both charges' relaxations, the points of both curves, and the searches for lower electronic states (216 atoms): 425 s on one H100.", "HSE06 relaxation of the perfect supercell, and band edges in the primitive cell, in our DFT code (216 atoms): 14 s on one H100.", "HSE06 electron–phonon couplings with the band edges in our DFT code (216 atoms): 328 s on one H100.", "DD-r²SCAN in our DFT code: both charges' relaxations, the points of both curves, and the searches for lower electronic states (216 atoms): 719 s on one H100.", "DD-r²SCAN relaxation of the perfect supercell, and band edges in the primitive cell, in our DFT code (216 atoms): 18 s on one H100.", "HISS in our DFT code: both charges' relaxations, the points of both curves, and the searches for lower electronic states (216 atoms): 480 s on one H100.", "HISS relaxation of the perfect supercell, and band edges in the primitive cell, in our DFT code (216 atoms): 37 s on one H200.", "r²SCAN in our DFT code: both charges' relaxations, the points of both curves, and the searches for lower electronic states (216 atoms): 4,682 s on 32 vCPUs (AMD EPYC 9755).", "r²SCAN relaxation of the perfect supercell, and band edges in the primitive cell, in our DFT code (216 atoms): 38 s on 32 vCPUs (AMD EPYC)."]}